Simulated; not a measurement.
{"formula": "TeI", "space_group": "C2/m", "property": "lattice thermal conductivity", "of": {"temperature_K": 300}, "method": {"name": "the phonons' Boltzmann equation with three-phonon, four-phonon and isotope scattering, and wave-like tunnelling between branches, on forces from r²SCAN+rVV10", "program": "The DFT code, phono3py 4.13 and FourPhonon 1.3, with our own scripts for the force constants", "known_error": "In our test of r²SCAN+rVV10 near 300 K on 14 crystals of layers or chains, and none of molecules, it was typically a factor of 1.4 from the measured value, and mostly too high."}, "notes": ["The conductivity is a mean over directions, for the perfect lattice as it is at 0 K, whether or not that survives to this temperature.", "The force constants were fitted to the forces in 178 randomly displaced supercells, with Born charges found by perturbation theory with r²SCAN.", "Across weak bonds the value is the least sure: in three layered crystals, other random supercells moved it by 11 to 24%, and the ratio of the best direction to the worst by up to 37%.", "The strongest bonds set the cubic forces' share, which says little of a loosely held atom.", "The carriers' medians are weighted by the heat that each mode carries, and that of the free path needn't be the product of the other two. These medians follow whichever modes still carry the heat, so more scattering can raise them.", "The carriers' speed along a direction is only its part that way, and the figures that name no direction are of the mean.", "Branches are counted from the lowest at each wavevector.", "The phonons' mesh has 1,330 wavevectors, and a listed mode's share of the heat is that of all its equivalent wavevectors together. The modes nearest Γ also stand for the longer waves that the mesh misses, so their shares, and those of the lowest frequencies, depend on the mesh.", "Tunnelling between branches is in the conductivity, and is left out of the shares of the heat and of the medians.", "An element's sites are numbered in the order in which the structure lists them.", "Wavevectors q are in the reciprocal axes of the conventional cell.", "The values leave out spin–orbit coupling.", "The remaining notes are on the crystal's structure and ground state.", "With spin–orbit coupling a gap in r²SCAN+rVV10 is usually too narrow, so it needn't be nearer the real one than the gap without."], "caution": "The crystal's structure or ground state is in some doubt; see the notes after the results.", "structure": {"cell": {"a": 15.622, "b": 4.199, "c": 12.144, "beta": 128.93}, "sites": [["Te", "4i", 0.0813, 0, 0.3433], ["Te", "4i", 0.302, 0, 0.6833], ["I", "4i", 0.1049, 0, 0.9403], ["I", "4i", 0.3431, 0, 0.3122]], "relaxed_in": "r²SCAN+rVV10", "starting_structure": "a measured one from the Crystallography Open Database"}, "values": {"conductivity_W_per_m_K": 0.95, "conductivity_by_axis_W_per_m_K": {"a": 0.42, "b": 1.9, "c": 0.38}, "principal_conductivities_W_per_m_K": [0.36, 0.56, 1.9], "isotopically_pure_conductivity_W_per_m_K": 0.95, "conductivity_in_100_nm_grains_W_per_m_K": 0.83, "conductivity_by_axis_within_one_100_nm_grain_W_per_m_K": {"a": 0.34, "b": 1.7, "c": 0.31}, "frequency_below_which_heat_is_carried_in_100_nm_grains_cm-1": {"50%": 37, "90%": 128}, "percent_of_heat_by_the_lowest_three_branches_in_100_nm_grains": 46, "lattice_thermal_diffusivity_mm2_per_s": 0.9, "isochoric_heat_capacity_MJ_per_m3_K": 1.05, "heat_carriers": {"median_free_path_nm": 6.9, "median_speed_km_per_s": 1.2, "median_lifetime_ps": 6.9, "percent_of_heat_capacity_that_carries_half_the_heat": 5.5}, "heat_carriers_along_the_best_direction": {"median_speed_km_per_s": 1.1, "median_lifetime_ps": 5.6, "percent_of_heat_capacity_that_carries_half_the_heat": 6.2}, "heat_carriers_along_the_worst_direction": {"median_speed_km_per_s": 0.8, "median_lifetime_ps": 15, "percent_of_heat_capacity_that_carries_half_the_heat": 0.43}, "frequency_below_which_heat_is_carried_cm-1": {"50%": 34, "90%": 127}, "percent_of_heat_by_frequency_cm-1": {"0 to 20": 29, "20 to 40": 29, "40 to 60": 14, "60 to 80": 9, "80 to 100": 4, "100 to 120": 2, "120 to 140": 8, "140 to 160": 4, "over 160": 1}, "percent_of_heat_by_branch": {"1": 17, "2": 19, "3": 15, "4": 6, "5": 4, "6": 2, "7 to 24": 37}, "modes_that_carry_the_most_heat": [{"branch": 3, "at": "q = (0, 1/19, 0)", "equivalent_wavevectors": 2, "frequency_cm-1": 11, "speed_km_per_s": 2.6, "lifetime_ps": 45, "percent_of_heat": 1.2}, {"branch": 3, "at": "q = (1/5, 1/19, 0)", "equivalent_wavevectors": 4, "frequency_cm-1": 15, "speed_km_per_s": 2.1, "lifetime_ps": 29, "percent_of_heat": 0.9}, {"branch": 3, "at": "q = (0, 1/19, 1/7)", "equivalent_wavevectors": 4, "frequency_cm-1": 14, "speed_km_per_s": 2.1, "lifetime_ps": 27, "percent_of_heat": 0.9}, {"branch": 3, "at": "q = (1/5, 1/19, −1/7)", "equivalent_wavevectors": 4, "frequency_cm-1": 15, "speed_km_per_s": 2.4, "lifetime_ps": 20, "percent_of_heat": 0.9}, {"branch": 3, "at": "q = (1/5, 0, 0)", "equivalent_wavevectors": 2, "frequency_cm-1": 14, "speed_km_per_s": 2.6, "lifetime_ps": 25, "percent_of_heat": 0.8}, {"branch": 3, "at": "q = (0, 0, 1/7)", "equivalent_wavevectors": 2, "frequency_cm-1": 13, "speed_km_per_s": 2.7, "lifetime_ps": 23, "percent_of_heat": 0.8}, {"branch": 2, "at": "q = (0, 0, 1/7)", "equivalent_wavevectors": 2, "frequency_cm-1": 6, "speed_km_per_s": 1.4, "lifetime_ps": 73, "percent_of_heat": 0.7}, {"branch": 3, "at": "q = (1/5, 0, −1/7)", "equivalent_wavevectors": 2, "frequency_cm-1": 9, "speed_km_per_s": 2.0, "lifetime_ps": 37, "percent_of_heat": 0.6}], "heat_capacity_weighted_anharmonic_linewidth_percent_of_frequency": 3.1, "cubic_forces_at_classical_thermal_displacements_percent_of_harmonic": 21, "four_phonon_percent_of_heat_carrying_phonons_scattering": 15, "tunnelling_percent_of_conductivity": 7}, "ground_state": {"method": "r²SCAN+rVV10", "program": "dft", "energy_above_hull_meV_per_atom": 0, "magnetic_order": "none"}, "notes_on_the_results": {"notes": ["The direction of the lowest principal value lies 19° from c.", "The conductivity would be 20% higher without four-phonon scattering, and 3% lower in the relaxation-time approximation.", "Our own correction for the longest sound waves, which phono3py's mesh samples poorly, gives 5% of the conductivity.", "The grains' walls are taken to scatter every phonon. The conductivity in grains includes 0.07 W/(m K) of tunnelling, which was calculated again with the walls' scattering added to the modes' widths. The values by axis within one grain include tunnelling.", "Tunnelling isn't calculated again for the mean values without four-phonon scattering and with one isotope of each element, but is held at 0.07 W/(m K).", "By the fitted force constants, the lowest optical mode at Γ is 31 cm⁻¹, moving the atoms mostly along b, with 79% of its kinetic energy on I (65% on I1 and 14% on I2) and 21% on Te (13% on Te1); and the lowest mode of the waves that double the cell, at q = (0, 0, 1/2), is 11 cm⁻¹, moving the atoms mostly along b, with 58% of its kinetic energy on Te (29% on Te2 and 29% on Te1) and 42% on I (31% on I2 and 11% on I1). Under 40 cm⁻¹ the fit can be off by tens of cm⁻¹, and can hide a weak instability. A mode can be low because its atoms are heavy, so these shares needn't show which atom is held most loosely.", "A separate calculation of its harmonic spectrum, by frozen waves, found no imaginary mode at its own wavevectors.", "The remaining notes are on the crystal's structure and ground state.", "At its size, the gap in r²SCAN+rVV10 is typically 20 to 40% too narrow, by our tests, and can be under half the real one."]}, "run_times": {"this_property": ["Drawing of randomly displaced supercells: 1 s on 4 vCPUs (AMD EPYC).", "r²SCAN+rVV10 single point, 180 runs: from 8 s (40 atoms, 4 k-points) to 49 s (40 atoms, 24 k-points) on 16 vCPUs (AMD EPYC), summing to 69 min.", "r²SCAN+rVV10 single point, 2 runs (24 atoms, 2×2×2 k-mesh): 20 to 23 s each on 4 vCPUs (AMD EPYC).", "r²SCAN DFPT permittivity and Born charges with their ground state (8 atoms, 81 k-points, 192-point k-mesh for the density and further k-points of its own for the field's response): 6.3 min on 4 vCPUs (Intel Xeon 6975P-C).", "phono3py and FourPhonon, phonon Boltzmann transport with three-phonon scattering and randomly sampled four-phonon processes, after a fit of force constants to given forces (8 atoms, 1,330 three-phonon q-points): 4.6 min on 16 vCPUs (AMD EPYC).", "Together these used 20 vCPU-hours."]}}